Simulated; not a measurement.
{"formula": "YSc3(BO3)4", "space_group": "R32", "property": "orbital make-up of the electronic states", "method": {"name": "r²SCAN, with Löwdin's projections of the states", "program": "our DFT code", "known_error": "In our tests on 61 crystals, our DFT code and VASP agreed within 0.05 eV on a centre and 1 point on a share nine times in ten, but another choice of orbitals often changes a share by 10 to 60% of itself, and typically moves a centre by 0.1 eV, or by 0.3 for an early metal's d and 0.7 for a metal's p."}, "notes": ["Our DFT code projects the states on free atoms' orbitals, made orthogonal by Löwdin's method, and our own script averages over energy, so counts and shares are approximate.", "A shell's centre is the mean energy of the middle 80% of its filled states, over all its element's atoms, and its marks are the means around their 10% and 90% points. Its count includes its share of the bonds, so a formally empty shell has one too.", "What a shell has below the lowest energy that is counted, as in the 2s bands of N, O and F, is left out, so its count can be short.", "Energies are from the valence-band top, and states are counted down to −12 eV. A shell may have gaps between its marks, so its centre is a mean and needn't be a level. Weight in a distant band can pull a mark far out, and the centre too.", "The shares of the highest filled and the lowest empty state are means over any states that are degenerate with them. Those within 0.3 eV can differ, since a flatter band nearby can outweigh that state.", "The rest of the states lies in shells that aren't named, such as most elements' outer s, or in no orbital, as between the atoms. Most metals' empty p shells aren't projected on, so their neighbours' counts and shares take in part of that weight.", "The d shells of Y and Sc are wide enough to take in part of the neighbours' states, so their weight in the filled states can be too high.", "The remaining notes are on the crystal's structure and ground state.", "The gap in r²SCAN is typically 20 to 30% too narrow, by our tests."], "values": {"filled_shells": {"Y 4d": {"electrons_per_atom": 1.0, "centre_eV": -3.04, "lower_mark_eV": -5.4, "upper_mark_eV": -1.2}, "Sc 3d": {"electrons_per_atom": 1.1, "centre_eV": -3.16, "lower_mark_eV": -5.7, "upper_mark_eV": -1.0}, "B 2p": {"electrons_per_atom": 1.0, "centre_eV": -4.43, "lower_mark_eV": -5.2, "upper_mark_eV": -3.0}, "O 2p": {"electrons_per_atom": 5.0, "centre_eV": -2.71, "lower_mark_eV": -5.5, "upper_mark_eV": -0.6}}, "shares_within_0.3_eV_of_the_valence_band_top_percent": {"O 2p": 95, "Sc 3d": 2, "B 2p": 1, "the rest": 1}, "shares_within_0.3_eV_of_the_conduction_band_bottom_percent": {"Sc 3d": 83, "Y 4d": 8, "O 2p": 4, "B 2p": 3, "the rest": 3}, "shares_of_the_highest_filled_state_percent": {"O 2p": 98, "Sc 3d": 1, "the rest": 1}, "shares_of_the_lowest_empty_state_percent": {"Sc 3d": 77, "Y 4d": 14, "O 2p": 4, "B 2p": 2, "the rest": 4}}, "structure": {"cell": {"a": 9.745, "c": 7.873}, "sites": [["Y", "3a", 0, 0, 0], ["Sc", "9d", 0.5451, 0, 0], ["B", "3b", 0, 0, 0.5], ["B", "9e", 0.4544, 0, 0.5], ["O", "9e", 0.5948, 0, 0.5], ["O", "9e", 0.8593, 0, 0.5], ["O", "18f", 0.0166, 0.2054, 0.1755]], "relaxed_in": "r²SCAN", "starting_structure": "a calculated one from the Alexandria database"}, "ground_state": {"method": "r²SCAN", "program": "our DFT code", "energy_above_hull_meV_per_atom": 18, "magnetic_order": "none"}, "run_times": {"this_property": ["Our DFT code, r²SCAN single point with density of states (20 atoms, 5×5×5 k-mesh, 10×10×10 k-mesh for the density of states): 31 s on 16 vCPUs (AMD EPYC)."]}}